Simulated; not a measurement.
{"formula": "La12ScSn3", "space_group": "P4/mmm", "property": "electric field gradients and quadrupole couplings", "method": {"name": "r²SCAN", "program": "dft", "known_error": "These runs use the DFT code's usual PAW data, as the ground state did."}, "notes": ["The gradients are for atoms at rest. Vzz is the tensor's principal value of largest size. A coupling is the size of eQVzz/h, for the isotope's tabulated quadrupole moment Q (Stone, IAEA, INDC(NDS)-0833, 2021). A site's number counts its element's sites in the structure's order.", "Spin–orbit coupling is left out, which can move the gradients at and beside Sn. In our tests it moved some heavy elements' by next to nothing, and Bi's in Bi₂Se₃ by over half.", "The gradients are those of the magnetic state, whose order, uneven filling of the orbitals or slight distortion can give a site a gradient or an asymmetry that the structure's symmetry forbids. Where it makes a site's atoms differ, the largest is given. An NQR line leaves out the hyperfine field of that order, which would split it.", "The remaining notes are on the crystal's structure and ground state.", "r²SCAN can give a metal moments that are too large, or that the real one lacks, and can choose the wrong order."], "structure": {"cell": {"a": 5.06, "c": 20.426}, "sites": [["La", "1a", 0, 0, 0], ["La", "1b", 0, 0, 0.5], ["La", "2g", 0, 0, 0.2522], ["La", "4i", 0, 0.5, 0.1282], ["La", "4i", 0, 0.5, 0.3767], ["Sc", "1c", 0.5, 0.5, 0], ["Sn", "1d", 0.5, 0.5, 0.5], ["Sn", "2h", 0.5, 0.5, 0.2535]], "relaxed_in": "r²SCAN", "starting_structure": "a calculated one from the Alexandria database"}, "values": {"sites": {"La1": {"Vzz_1e21_V_per_m2": 8.6, "asymmetry": 0.0, "isotope": "139La", "quadrupole_coupling_size_MHz": 42.8, "highest_NQR_line_MHz": 9.18}, "La2": {"Vzz_1e21_V_per_m2": 12.7, "asymmetry": 0.0, "isotope": "139La", "quadrupole_coupling_size_MHz": 63.0, "highest_NQR_line_MHz": 13.5}, "La3": {"Vzz_1e21_V_per_m2": 14.0, "asymmetry": 0.0, "isotope": "139La", "quadrupole_coupling_size_MHz": 69.7, "highest_NQR_line_MHz": 14.9}, "La4": {"Vzz_1e21_V_per_m2": 10.9, "asymmetry": 0.03, "isotope": "139La", "quadrupole_coupling_size_MHz": 54.4, "highest_NQR_line_MHz": 11.7}, "La5": {"Vzz_1e21_V_per_m2": 13.7, "asymmetry": 0.03, "isotope": "139La", "quadrupole_coupling_size_MHz": 68.2, "highest_NQR_line_MHz": 14.6}, "Sc": {"Vzz_1e21_V_per_m2": -0.41, "asymmetry": 0.0, "Vzz_axis": "along c", "isotope": "45Sc", "quadrupole_coupling_size_MHz": 2.19, "highest_NQR_line_MHz": 0.47}, "Sn1": {"Vzz_1e21_V_per_m2": 0.73, "asymmetry": 0.0}, "Sn2": {"Vzz_1e21_V_per_m2": 2.7, "asymmetry": 0.0}}}, "ground_state": {"method": "r²SCAN", "program": "dft", "energy_above_hull_meV_per_atom": null, "magnetic_order": "antiferromagnetic"}, "notes_on_the_results": {"notes": ["At La1, La2, La3, La4, La5, Sn1 and Sn2, a coarser mesh of k-points may change the gradient by up to a quarter, or by 0.04 × 10²¹ V/m² where it is small.", "The remaining notes are on the crystal's structure and ground state.", "We don't give the energy above the hull, which is in doubt."]}, "run_times": {"this_property": ["r²SCAN single point with electric field gradients (32 atoms, 98 k-points, spin-polarised): 11 min on 16 vCPUs (Intel Xeon).", "r²SCAN single point with electric field gradients on a coarser k-mesh as a check (32 atoms, 64 k-points, spin-polarised): 4.3 min on 16 vCPUs (Intel Xeon).", "Together these used 4.2 vCPU-hours."]}}